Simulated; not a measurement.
{"material": "Li on ZnSe(001)", "family": "semiconductors under one contact", "design": {"semiconductor": "ZnSe", "face": "(001)", "contact": "Li"}, "name": "Li on ZnSe(001)", "semiconductor": "ZnSe", "semiconductor_face": "(001)", "contact": "Li", "contact_structure": "bcc", "contact_space_group": "Im-3m", "spin": "none, so any magnetic order is left out", "terminating_element": null, "segregated_element": null, "method": "Periodic cells of alternating semiconductor and contact, each with two interfaces and its own orientation of the contact, which takes the strain. The learned potential PET-MAD chose each cell's endings and arrangement. Our DFT code then relaxed all but the semiconductor's middle in r²SCAN (PAW, 480 eV). A barrier joins r²SCAN's Fermi level to the bulk's HSE06 band edges through the electrostatic potential in that middle, with spin–orbit coupling in the valence edge. It and the interface energy are means of the cell's two interfaces. The interface energy is against the bulk semiconductor and the strained contact, whose strain energy is the learned potential's, at the chemical potentials given, which are in the middle of any range that is left free, and against the pure element for any added atoms. That with no reservoir has each cell at the potentials that favour it least, of those that the two crystals allow. A relaxation has settled once its forces are under 0.12 eV/Å and the next step promises under 0.03 eV, or once they are under 0.35 eV/Å and two steps have gained under 0.03 eV.", "check_against_measurements": {"summary": "The calculated electron barriers were compared with 84 published values, for cleanly laid metals and a few silicides on 16 semiconductors, and their difference between two semiconductors under one contact was 0.42 eV off (root mean square), or 0.38 eV without two partly finished cases. Diamond, SiC, GaN and ZnO were then set aside, as their barriers had been 0.6 to 1.2 eV off in separate checks of changing the contact, and on the other eleven it was 0.30 eV off, against 0.58 eV for predicting none, with barriers that were 0.16 eV too low on average, and nearly 0.4 eV on ZnS, ZnTe and CdTe. The difference between two contacts on one III–V crystal was worse than predicting none, and so was that between two nitrides or other such compounds on Si or Ge. On Ge, counting a later comparison, six of the seven contacts that were calculated under 0.35 eV measure 0.49 to 0.60. The ordered alloys, InAs, GaSb, AlSb, AlP, BP, BAs, BeTe, CdSe, the polar faces of CdS, compound contacts on any of these but Si and Ge, hole barriers, interface energies and the effect of changing the face are unchecked.", "properties": {"electron barrier": {"bar": "missed, with an error in a change of 0.42 eV, against a bar of 0.40 and 1.50 for predicting no change, once two partly finished cases are counted", "least_change_taken_as_resolved": "0.45 eV"}}, "failed": {"a barrier's change between two contacts on one III–V crystal": "an error in a change of 0.22 eV, against a bar of 0.40 and 0.17 for predicting no change", "a barrier's change between two nitrides or other such compounds on Si or Ge": "an error in a change of 0.36 eV, against a bar of 0.40 and 0.26 for predicting no change"}}, "notes": ["every interface is clean and at 0 K; the search lets the outer 3 to 4 Å of each crystal mix, which for a reactive metal can take up most or all of the contact, as that may be only 11 Å thick", "the search is short and can miss the lowest arrangement, and the barriers have no image lowering or band bending", "the k-mesh is shifted to leave out the zone's centre, so states at a band's very edge aren't sampled; a negative barrier means that the Fermi level lies in the band, and its size is rough", "VASP supplied the band edges' small steps from the k-mesh to the true extrema, and the spin–orbit shift"], "caution": "Some of these results are doubtful; see the notes after them.", "electron_barrier_eV": -0.15, "hole_barrier_eV": 2.44, "hse06_band_gap_eV": 2.29, "interface_energy_J_per_m2": -3.78, "interface_energy_with_no_reservoir_J_per_m2": -3.01, "values_are": "means over the cells", "cells_without_a_result": 0, "barrier_standard_error_eV": 0.15, "barrier_standard_error_is": "from the difference between a cell's two interfaces", "chemical_potentials_against_the_elements_eV": {"Zn": -0.85, "Se": -0.85, "Li": 0.0}, "cells": [{"contact_face": "(110)", "contact_strains_percent": [5.2, -0.8], "area_angstrom2": 80.3, "formula": "Li51Se48Zn40", "electron_barrier_eV": -0.08, "hole_barrier_eV": 2.37, "interface_energy_J_per_m2": -3.91, "rough_electron_barriers_at_the_semiconductors_upper_and_lower_faces_from_the_field_in_its_middle_eV": [0.36, -0.52], "depth_of_the_deepest_atom_whose_bonding_differs_from_the_bulks_angstrom": 4.3, "k_mesh": [4, 4, 1], "largest_force_eV_per_angstrom": 0.065, "relaxation_settled": true, "thickest_mixed_layer_angstrom": 7.6, "contact_atoms": 51, "contact_atoms_over_3.6_angstrom_from_the_semiconductors": 0, "structure_from_the_learned_potential": {"lattice_angstrom": [[4.007, 8.015, 0.0], [-8.015, 4.007, 0.0], [-1.15, 1.735, 35.766]], "species": ["Zn", "Zn", "Zn", "Se", "Zn", "Se", "Li", "Li", "Li", "Li", "Li", "Li", "Li", "Li", "Li", "Li", "Se", "Li", "Se", "Se", "Se", "Li", "Li", "Zn", "Li", "Li", "Li", "Li", "Li", "Se", "Se", "Se", "Se", "Li", "Se", "Zn", "Zn", "Zn", "Zn", "Zn", "Se", "Se", "Se", "Se", "Se", "Zn", "Zn", "Zn", "Zn", "Zn", "Se", "Se", "Se", "Se", "Se", "Zn", "Zn", "Zn", "Zn", "Zn", "Se", "Se", "Se", "Se", "Se", "Zn", "Zn", "Zn", "Zn", "Zn", "Se", "Se", "Se", "Se", "Se", "Zn", "Zn", "Zn", "Zn", "Zn", "Se", "Se", "Se", "Se", "Se", "Zn", "Zn", "Zn", "Zn", "Zn", "Se", "Se", "Se", "Se", "Se", "Li", "Li", "Li", "Li", "Li", "Zn", "Li", "Li", "Li", "Se", "Se", "Se", "Li", "Se", "Li", "Zn", "Li", "Li", "Li", "Li", "Zn", "Zn", "Zn", "Se", "Se", "Se", "Li", "Li", "Li", "Li", "Li", "Li", "Li", "Li", "Li", "Li", "Li", "Li", "Li", "Li", "Li", "Li", "Li", "Li"], "cartesian_positions_angstrom": [[0.726, 1.959, -16.51], [-5.413, 4.969, -15.422], [-3.104, 4.446, -15.1], [-4.025, 9.734, -14.927], [-1.107, 3.411, -15.98], [0.074, 8.159, -15.144], [1.517, 6.135, -14.365], [-2.257, 2.374, -13.341], [-3.865, 7.046, -14.375], [0.513, 0.081, -13.787], [-1.222, 10.263, -14.161], [-1.549, 5.325, -12.78], [0.676, 2.98, -13.893], [-4.552, 4.621, -12.652], [-4.444, 9.277, -12.402], [-0.092, 7.877, -12.694], [-3.61, 6.836, -11.912], [-2.14, 2.194, -10.286], [0.921, 5.684, -12.016], [-4.304, 2.152, -11.686], [-0.114, 1.689, -11.848], [-2.216, 8.586, -10.864], [2.44, 7.604, -11.114], [-3.026, 11.072, -10.815], [-6.125, 7.369, -11.049], [-3.199, 6.052, -9.513], [0.374, 1.971, -9.1], [-4.714, 2.069, -9.046], [0.376, 5.911, -9.39], [-1.947, 4.041, -8.67], [-6.034, 4.107, -8.599], [2.011, 8.057, -8.647], [-1.988, 8.008, -8.502], [-4.499, 9.951, -8.852], [1.981, 3.97, -8.577], [-3.9, 4.04, -7.131], [-0.03, 4.039, -7.066], [0.021, 0.009, -7.049], [-4.021, 7.928, -7.051], [0.043, 8.01, -7.062], [0.004, 10.047, -5.72], [-4.006, 5.968, -5.666], [-4.019, 9.994, -5.717], [-0.003, 2.015, -5.69], [0.008, 6.023, -5.671], [2.004, 6.011, -4.25], [-2.004, 2.004, -4.25], [-2.004, 6.011, -4.25], [-2.004, 10.018, -4.25], [-6.011, 6.011, -4.25], [2.004, 8.014, -2.834], [-2.004, 4.007, -2.834], [-2.004, 8.014, -2.834], [-6.011, 4.007, -2.834], [-6.011, 8.014, -2.834], [-4.007, 8.014, -1.417], [0.0, 0.0, -1.417], [0.0, 4.007, -1.417], [0.0, 8.014, -1.417], [-4.007, 4.007, -1.417], [-4.007, 10.018, 0.0], [0.0, 2.004, 0.0], [0.0, 6.011, 0.0], [0.0, 10.018, 0.0], [-4.007, 6.011, 0.0], [-2.004, 6.011, 1.417], [-2.004, 10.018, 1.417], [-6.011, 6.011, 1.417], [2.004, 6.011, 1.417], [-2.004, 2.004, 1.417], [-2.004, 8.014, 2.834], [-6.011, 4.007, 2.834], [-6.011, 8.014, 2.834], [2.004, 8.014, 2.834], [-2.004, 4.007, 2.834], [0.0, 4.007, 4.25], [0.0, 8.014, 4.25], [-4.007, 4.007, 4.25], [-4.007, 8.014, 4.25], [0.0, 0.0, 4.25], [-0.025, 6.007, 5.701], [0.047, 10.014, 5.65], [-4.027, 6.025, 5.667], [-3.995, 10.015, 5.678], [-0.008, 2.0, 5.674], [-1.954, 9.962, 7.019], [-6.031, 5.99, 7.068], [2.019, 6.072, 7.056], [-1.969, 2.034, 7.118], [-2.076, 6.005, 7.116], [-5.946, 3.954, 8.526], [1.91, 4.017, 8.547], [1.957, 8.036, 8.613], [-2.2, 4.017, 8.564], [-1.828, 8.036, 8.561], [-3.95, 8.898, 9.198], [-4.02, 2.3, 9.349], [-5.491, 5.969, 10.0], [-0.178, 3.628, 9.828], [0.04, 6.472, 9.158], [0.026, -0.056, 9.839], [-2.488, 4.626, 11.022], [1.924, 4.499, 11.237], [-1.671, 8.131, 11.204], [0.365, 1.824, 11.446], [-3.955, 9.974, 11.402], [-0.282, 5.812, 11.552], [-6.13, 3.758, 12.064], [0.14, 10.412, 11.993], [1.755, 7.27, 11.854], [-4.15, 6.915, 12.822], [1.191, 2.49, 13.697], [-3.365, 4.173, 13.93], [-3.971, 10.155, 13.853], [0.07, 5.617, 13.999], [-1.209, 9.449, 13.918], [-2.383, 7.295, 14.586], [-4.792, 7.791, 15.18], [-5.963, 4.256, 14.633], [-0.99, 3.398, 15.04], [1.992, 7.433, 14.454], [-5.806, 2.693, 16.432], [-2.792, 8.255, 16.85], [-1.45, 5.654, 17.09], [-0.298, 0.868, 15.54], [-5.378, 10.109, 16.464], [-4.565, 5.47, 16.303], [-1.663, 1.818, 13.093], [0.101, 8.106, 15.786], [0.786, 3.49, 16.786], [-3.418, 10.25, 19.231], [-4.965, 7.516, 18.42], [-4.795, 4.109, 19.134], [1.336, 10.502, 20.007], [1.126, 5.886, 19.28], [-8.246, 5.016, 19.009], [-0.408, 8.991, 18.392], [-2.275, 7.718, 19.954], [-2.259, 2.891, 17.134]]}, "structure_relaxed_in_r2scan": {"lattice_angstrom": [[4.007, 8.015, 0.0], [-8.015, 4.007, 0.0], [-1.906, 1.602, 35.614]], "species": ["Zn", "Zn", "Zn", "Se", "Zn", "Se", "Li", "Li", "Li", "Li", "Li", "Li", "Li", "Li", "Li", "Li", "Se", "Li", "Se", "Se", "Se", "Li", "Li", "Zn", "Li", "Li", "Li", "Li", "Li", "Se", "Se", "Se", "Se", "Li", "Se", "Zn", "Zn", "Zn", "Zn", "Zn", "Se", "Se", "Se", "Se", "Se", "Zn", "Zn", "Zn", "Zn", "Zn", "Se", "Se", "Se", "Se", "Se", "Zn", "Zn", "Zn", "Zn", "Zn", "Se", "Se", "Se", "Se", "Se", "Zn", "Zn", "Zn", "Zn", "Zn", "Se", "Se", "Se", "Se", "Se", "Zn", "Zn", "Zn", "Zn", "Zn", "Se", "Se", "Se", "Se", "Se", "Zn", "Zn", "Zn", "Zn", "Zn", "Se", "Se", "Se", "Se", "Se", "Li", "Li", "Li", "Li", "Li", "Zn", "Li", "Li", "Li", "Se", "Se", "Se", "Li", "Se", "Li", "Zn", "Li", "Li", "Li", "Li", "Zn", "Zn", "Zn", "Se", "Se", "Se", "Li", "Li", "Li", "Li", "Li", "Li", "Li", "Li", "Li", "Li", "Li", "Li", "Li", "Li", "Li", "Li", "Li", "Li"], "cartesian_positions_angstrom": [[1.13, 2.009, -16.418], [-5.119, 4.69, -15.401], [-2.561, 4.462, -14.971], [-3.831, 9.482, -14.82], [-0.788, 3.763, -16.606], [0.426, 8.437, -15.105], [1.929, 6.427, -14.364], [-2.451, 2.271, -13.395], [-3.816, 6.921, -14.311], [0.677, 0.457, -13.805], [-1.426, 10.222, -14.115], [-1.628, 5.264, -12.477], [0.154, 3.396, -14.058], [-4.389, 4.509, -12.8], [-4.409, 9.184, -12.407], [-0.083, 7.884, -12.763], [-3.746, 6.746, -11.776], [-2.222, 2.219, -10.303], [0.988, 5.766, -12.083], [-4.417, 2.048, -11.6], [-0.285, 1.865, -11.873], [-2.227, 8.4, -10.824], [2.595, 7.638, -11.149], [-2.87, 11.007, -11.008], [-6.217, 7.373, -11.222], [-3.367, 6.009, -9.424], [0.415, 1.914, -9.28], [-4.778, 2.015, -9.047], [0.591, 5.949, -9.505], [-2.003, 4.029, -8.619], [-6.055, 4.062, -8.565], [2.007, 8.041, -8.626], [-2.037, 7.976, -8.429], [-4.338, 9.945, -8.965], [1.96, 3.961, -8.583], [-3.957, 4.023, -7.118], [-0.052, 4.029, -7.11], [-0.008, 0.018, -7.052], [-4.081, 7.942, -7.025], [0.036, 7.982, -7.061], [0.001, 10.024, -5.692], [-4.015, 5.969, -5.644], [-4.028, 10.006, -5.682], [-0.009, 2.022, -5.672], [0.004, 5.998, -5.659], [2.004, 6.011, -4.25], [-2.004, 2.004, -4.25], [-2.004, 6.011, -4.25], [-2.004, 10.018, -4.25], [-6.011, 6.011, -4.25], [2.004, 8.014, -2.834], [-2.004, 4.007, -2.834], [-2.004, 8.014, -2.834], [-6.011, 4.007, -2.834], [-6.011, 8.014, -2.834], [-4.007, 8.014, -1.417], [0.0, 0.0, -1.417], [0.0, 4.007, -1.417], [0.0, 8.014, -1.417], [-4.007, 4.007, -1.417], [-4.007, 10.018, 0.0], [0.0, 2.004, 0.0], [0.0, 6.011, 0.0], [0.0, 10.018, 0.0], [-4.007, 6.011, 0.0], [-2.004, 6.011, 1.417], [-2.004, 10.018, 1.417], [-6.011, 6.011, 1.417], [2.004, 6.011, 1.417], [-2.004, 2.004, 1.417], [-2.004, 8.014, 2.834], [-6.011, 4.007, 2.834], [-6.011, 8.014, 2.834], [2.004, 8.014, 2.834], [-2.004, 4.007, 2.834], [0.0, 4.007, 4.25], [0.0, 8.014, 4.25], [-4.007, 4.007, 4.25], [-4.007, 8.014, 4.25], [0.0, 0.0, 4.25], [0.006, 6.014, 5.684], [0.078, 10.018, 5.635], [-3.993, 6.022, 5.642], [-3.965, 10.014, 5.651], [0.016, 2.006, 5.647], [-1.921, 9.974, 7.014], [-5.996, 6.024, 7.054], [2.06, 6.063, 7.062], [-1.928, 2.065, 7.131], [-2.046, 6.015, 7.133], [-5.925, 3.982, 8.461], [1.972, 4.011, 8.512], [2.069, 8.059, 8.564], [-2.132, 4.036, 8.554], [-1.812, 8.054, 8.53], [-3.92, 8.942, 9.205], [-3.995, 2.441, 9.394], [-5.443, 5.951, 10.013], [-0.1, 3.694, 9.871], [0.119, 6.639, 9.171], [0.11, -0.009, 9.899], [-2.413, 4.714, 11.122], [2.031, 4.454, 11.408], [-1.692, 8.087, 11.293], [0.52, 1.869, 11.48], [-3.876, 10.006, 11.388], [-0.16, 5.831, 11.441], [-6.085, 3.768, 12.208], [0.28, 10.548, 11.941], [1.857, 7.253, 11.867], [-3.864, 7.07, 13.258], [1.398, 2.446, 13.882], [-3.392, 4.224, 13.978], [-3.911, 10.098, 13.909], [-0.12, 5.876, 13.9], [-0.876, 9.518, 13.876], [-2.254, 7.858, 14.991], [-4.647, 7.781, 15.648], [-5.966, 4.116, 14.739], [-0.935, 3.487, 14.978], [2.032, 7.475, 14.396], [-6.097, 2.198, 16.251], [-2.886, 7.538, 17.478], [-1.345, 5.454, 16.614], [-0.264, 0.788, 15.689], [-5.499, 10.099, 16.429], [-4.701, 5.26, 16.582], [-1.545, 1.853, 13.121], [0.301, 8.175, 15.921], [0.745, 3.403, 16.811], [-3.917, 10.061, 19.172], [-5.339, 7.471, 18.52], [-5.624, 4.232, 19.128], [0.73, 11.013, 19.652], [0.59, 5.907, 19.059], [-9.083, 4.854, 19.078], [-0.646, 8.886, 18.427], [-2.595, 7.737, 20.291], [-2.36, 2.872, 16.986]]}}, {"contact_face": "(110)", "contact_strains_percent": [-0.2, -5.9], "area_angstrom2": 48.2, "formula": "Li32Se29Zn23", "electron_barrier_eV": -0.21, "hole_barrier_eV": 2.5, "interface_energy_J_per_m2": -3.84, "rough_electron_barriers_at_the_semiconductors_upper_and_lower_faces_from_the_field_in_its_middle_eV": [-0.49, 0.06], "depth_of_the_deepest_atom_whose_bonding_differs_from_the_bulks_angstrom": 4.3, "k_mesh": [6, 4, 1], "largest_force_eV_per_angstrom": 0.073, "relaxation_settled": true, "thickest_mixed_layer_angstrom": 6.2, "contact_atoms": 32, "contact_atoms_over_3.6_angstrom_from_the_semiconductors": 0, "structure_from_the_learned_potential": {"lattice_angstrom": [[4.007, 4.007, 0.0], [-8.015, 4.007, 0.0], [3.917, -1.523, 35.816]], "species": ["Se", "Se", "Li", "Li", "Li", "Li", "Zn", "Li", "Se", "Se", "Li", "Li", "Zn", "Li", "Li", "Li", "Li", "Se", "Se", "Se", "Zn", "Zn", "Zn", "Se", "Se", "Se", "Zn", "Zn", "Zn", "Se", "Se", "Se", "Zn", "Zn", "Zn", "Se", "Se", "Se", "Zn", "Zn", "Zn", "Se", "Se", "Se", "Zn", "Zn", "Zn", "Se", "Se", "Se", "Zn", "Zn", "Zn", "Se", "Se", "Se", "Zn", "Li", "Li", "Li", "Li", "Li", "Se", "Se", "Se", "Li", "Li", "Li", "Li", "Zn", "Zn", "Se", "Li", "Li", "Li", "Li", "Li", "Li", "Li", "Li", "Li", "Li", "Li", "Li"], "cartesian_positions_angstrom": [[-2.473, 4.036, -14.723], [1.7, 3.84, -15.219], [-2.031, 1.776, -13.637], [-4.8, 3.523, -13.776], [-0.195, 4.041, -13.557], [-4.231, 6.75, -14.019], [1.018, 1.085, -14.75], [-2.557, 4.225, -12.087], [-4.055, 6.215, -11.58], [0.004, 5.893, -11.84], [1.933, 3.738, -11.133], [-5.659, 4.259, -11.127], [0.346, 1.575, -12.404], [-1.955, 5.944, -10.03], [-4.622, 6.052, -9.096], [-3.06, 2.03, -9.517], [0.019, 2.033, -9.16], [-6.027, 4.011, -8.606], [1.989, 4.02, -8.579], [-1.954, 3.976, -8.614], [-3.971, 3.974, -7.134], [-3.986, 8.009, -7.034], [-0.029, 4.053, -7.057], [-4.01, 5.983, -5.712], [0.001, 2.018, -5.696], [0.002, 6.031, -5.686], [-2.004, 2.004, -4.25], [-2.004, 6.011, -4.25], [2.004, 2.004, -4.25], [-2.004, 4.007, -2.834], [-6.011, 4.007, -2.834], [2.004, 4.007, -2.834], [0.0, 0.0, -1.417], [0.0, 4.007, -1.417], [-4.007, 4.007, -1.417], [0.0, 2.004, 0.0], [0.0, 6.011, 0.0], [-4.007, 6.011, 0.0], [-2.004, 6.011, 1.417], [2.004, 2.004, 1.417], [-2.004, 2.004, 1.417], [-6.011, 4.007, 2.834], [2.004, 4.007, 2.834], [-2.004, 4.007, 2.834], [0.0, 4.007, 4.25], [-4.007, 4.007, 4.25], [-8.014, 4.007, 4.25], [-0.008, 6.014, 5.695], [-4.013, 6.01, 5.694], [-0.002, 2.008, 5.698], [-2.011, 6.044, 7.05], [-2.01, 1.936, 7.056], [2.005, 2.046, 7.082], [-2.017, 4.012, 8.535], [-6.047, 4.023, 8.616], [2.074, 4.001, 8.611], [-4.005, 4.024, 9.972], [0.008, 4.032, 9.986], [-2.045, 5.976, 10.167], [0.016, 0.004, 10.261], [1.988, 2.056, 10.266], [-1.916, 2.003, 10.125], [-4.008, 2.061, 11.49], [-3.998, 5.863, 11.71], [0.01, 2.128, 11.744], [-5.336, 3.836, 12.74], [1.189, 4.221, 12.81], [-2.108, 3.19, 12.785], [0.15, 0.991, 14.05], [-4.342, 5.902, 14.511], [-6.106, 2.847, 15.217], [-2.238, 1.74, 14.863], [-5.736, 4.906, 16.626], [-3.118, 3.87, 15.879], [-0.703, 1.904, 16.806], [-3.736, 6.778, 17.124], [-0.248, 5.26, 16.313], [1.936, 3.512, 15.833], [-4.76, 2.992, 18.688], [-2.163, 1.866, 19.206], [0.67, 0.524, 19.49], [-2.109, 4.602, 18.677], [0.991, 3.224, 18.715], [3.36, 1.649, 19.689]]}, "structure_relaxed_in_r2scan": {"lattice_angstrom": [[4.007, 4.007, 0.0], [-8.015, 4.007, 0.0], [3.93, -1.434, 35.779]], "species": ["Se", "Se", "Li", "Li", "Li", "Li", "Zn", "Li", "Se", "Se", "Li", "Li", "Zn", "Li", "Li", "Li", "Li", "Se", "Se", "Se", "Zn", "Zn", "Zn", "Se", "Se", "Se", "Zn", "Zn", "Zn", "Se", "Se", "Se", "Zn", "Zn", "Zn", "Se", "Se", "Se", "Zn", "Zn", "Zn", "Se", "Se", "Se", "Zn", "Zn", "Zn", "Se", "Se", "Se", "Zn", "Zn", "Zn", "Se", "Se", "Se", "Zn", "Li", "Li", "Li", "Li", "Li", "Se", "Se", "Se", "Li", "Li", "Li", "Li", "Zn", "Zn", "Se", "Li", "Li", "Li", "Li", "Li", "Li", "Li", "Li", "Li", "Li", "Li", "Li"], "cartesian_positions_angstrom": [[-2.588, 4.09, -14.755], [1.61, 3.795, -15.327], [-2.035, 1.764, -13.767], [-4.885, 3.48, -13.762], [-0.225, 3.965, -13.602], [-4.311, 6.769, -13.986], [0.747, 1.15, -14.656], [-2.669, 4.218, -12.167], [-3.976, 6.261, -11.53], [0.047, 5.86, -11.874], [1.888, 3.617, -11.151], [-5.797, 4.43, -11.116], [0.218, 1.603, -12.251], [-1.855, 5.944, -10.073], [-4.582, 6.046, -9.113], [-2.838, 2.044, -9.673], [0.21, 1.933, -9.377], [-5.997, 4.001, -8.548], [2.007, 4.014, -8.54], [-1.976, 4.014, -8.55], [-3.965, 3.962, -7.109], [-3.981, 8.036, -7.047], [-0.018, 4.041, -7.094], [-4.007, 6.0, -5.672], [0.002, 2.027, -5.656], [0.002, 6.011, -5.642], [-2.004, 2.004, -4.25], [-2.004, 6.011, -4.25], [2.004, 2.004, -4.25], [-2.004, 4.007, -2.834], [-6.011, 4.007, -2.834], [2.004, 4.007, -2.834], [0.0, 0.0, -1.417], [0.0, 4.007, -1.417], [-4.007, 4.007, -1.417], [0.0, 2.004, 0.0], [0.0, 6.011, 0.0], [-4.007, 6.011, 0.0], [-2.004, 6.011, 1.417], [2.004, 2.004, 1.417], [-2.004, 2.004, 1.417], [-6.011, 4.007, 2.834], [2.004, 4.007, 2.834], [-2.004, 4.007, 2.834], [0.0, 4.007, 4.25], [-4.007, 4.007, 4.25], [-8.014, 4.007, 4.25], [-0.002, 6.012, 5.672], [-4.018, 6.014, 5.67], [0.009, 2.006, 5.679], [-2.013, 6.046, 7.056], [-2.006, 1.956, 7.07], [2.008, 2.053, 7.1], [-2.01, 4.02, 8.498], [-6.058, 4.026, 8.561], [2.048, 4.021, 8.57], [-4.014, 4.039, 9.964], [0.004, 4.045, 10.026], [-2.04, 5.993, 10.186], [-0.016, 0.019, 10.245], [1.95, 2.06, 10.256], [-1.939, 2.021, 10.159], [-4.005, 2.089, 11.479], [-4.031, 5.895, 11.585], [-0.016, 2.131, 11.704], [-5.254, 3.888, 12.851], [1.175, 4.093, 12.99], [-2.112, 3.236, 12.902], [0.118, 0.989, 14.101], [-4.316, 6.0, 14.522], [-5.996, 2.585, 15.147], [-2.248, 1.702, 14.859], [-5.809, 4.872, 16.444], [-3.062, 3.866, 15.842], [-0.786, 1.963, 16.825], [-3.542, 6.631, 17.185], [-0.15, 5.198, 16.41], [2.106, 3.574, 15.977], [-4.777, 3.021, 18.649], [-2.289, 1.774, 19.348], [0.638, 0.544, 19.412], [-2.057, 4.494, 18.787], [0.938, 3.218, 18.652], [3.256, 1.758, 19.614]]}}, {"contact_face": "(100)", "contact_strains_percent": [3.1, 3.1], "area_angstrom2": 64.2, "formula": "Li40Se39Zn31", "electron_barrier_eV": -0.16, "hole_barrier_eV": 2.45, "interface_energy_J_per_m2": -3.92, "rough_electron_barriers_at_the_semiconductors_upper_and_lower_faces_from_the_field_in_its_middle_eV": [-0.03, -0.28], "depth_of_the_deepest_atom_whose_bonding_differs_from_the_bulks_angstrom": 4.3, "k_mesh": [4, 4, 1], "largest_force_eV_per_angstrom": 0.072, "relaxation_settled": true, "thickest_mixed_layer_angstrom": 7.0, "contact_atoms": 40, "contact_atoms_over_3.6_angstrom_from_the_semiconductors": 0, "structure_from_the_learned_potential": {"lattice_angstrom": [[8.015, 0.0, 0.0], [0.0, 8.015, 0.0], [-6.519, -4.416, 36.128]], "species": ["Se", "Se", "Zn", "Li", "Li", "Li", "Li", "Li", "Se", "Li", "Zn", "Se", "Se", "Li", "Li", "Li", "Zn", "Li", "Se", "Se", "Se", "Se", "Zn", "Zn", "Zn", "Zn", "Se", "Se", "Se", "Se", "Zn", "Zn", "Zn", "Zn", "Se", "Se", "Se", "Se", "Zn", "Zn", "Zn", "Zn", "Se", "Se", "Se", "Se", "Zn", "Zn", "Zn", "Zn", "Se", "Se", "Se", "Se", "Zn", "Zn", "Zn", "Zn", "Se", "Se", "Se", "Se", "Zn", "Zn", "Zn", "Zn", "Se", "Se", "Se", "Se", "Li", "Li", "Li", "Li", "Li", "Zn", "Li", "Li", "Se", "Se", "Se", "Se", "Li", "Li", "Zn", "Zn", "Li", "Zn", "Se", "Se", "Li", "Li", "Li", "Li", "Li", "Li", "Li", "Li", "Li", "Li", "Li", "Li", "Li", "Li", "Li", "Li", "Li", "Li", "Li", "Li"], "cartesian_positions_angstrom": [[3.817, 0.097, -15.257], [1.938, 3.585, -14.884], [7.85, 7.381, -15.432], [2.763, 1.735, -13.178], [7.411, 1.426, -13.3], [5.753, 4.766, -12.244], [5.015, 7.745, -12.889], [1.367, 4.41, -12.254], [5.121, 2.308, -12.446], [1.77, 7.586, -11.03], [7.668, 6.542, -13.19], [3.54, 5.943, -11.787], [0.951, 1.976, -11.471], [3.802, 3.658, -10.555], [6.51, 2.014, -10.244], [4.385, 6.277, -9.343], [1.732, 1.915, -9.213], [7.427, 6.071, -9.216], [5.945, 4.077, -8.751], [6.036, 0.068, -8.652], [2.012, 4.132, -8.521], [1.997, 7.746, -8.442], [4.133, 0.037, -7.067], [4.064, 4.023, -7.089], [7.892, 3.972, -7.13], [7.896, -0.006, -7.046], [4.035, 6.028, -5.677], [4.011, 2.024, -5.688], [-0.024, 5.975, -5.7], [-0.007, 2.006, -5.694], [6.011, 2.004, -4.25], [6.011, 6.011, -4.25], [2.004, 2.004, -4.25], [2.004, 6.011, -4.25], [6.011, 4.007, -2.834], [6.011, 8.014, -2.834], [2.004, 4.007, -2.834], [2.004, 8.014, -2.834], [0.0, 8.014, -1.417], [0.0, 4.007, -1.417], [4.007, 8.014, -1.417], [4.007, 4.007, -1.417], [0.0, 2.004, 0.0], [0.0, 6.011, 0.0], [4.007, 2.004, 0.0], [4.007, 6.011, 0.0], [2.004, 6.011, 1.417], [2.004, 2.004, 1.417], [6.011, 6.011, 1.417], [6.011, 2.004, 1.417], [2.004, 8.014, 2.834], [2.004, 4.007, 2.834], [6.011, 8.014, 2.834], [6.011, 4.007, 2.834], [4.007, 4.007, 4.25], [4.007, 8.014, 4.25], [0.0, 4.007, 4.25], [0.0, 0.0, 4.25], [3.997, 5.999, 5.695], [4.046, 2.008, 5.687], [0.013, 6.013, 5.679], [0.03, 1.991, 5.694], [1.998, 6.029, 7.085], [6.035, 2.063, 7.09], [6.019, 6.013, 7.037], [2.063, 1.901, 7.086], [6.059, 4.12, 8.612], [1.841, 3.902, 8.557], [6.092, 0.031, 8.502], [2.108, 7.933, 8.686], [0.107, 6.395, 9.248], [8.086, 1.525, 9.128], [4.0, 3.091, 9.376], [4.19, 6.654, 9.377], [6.375, 4.753, 11.052], [1.311, 3.407, 10.959], [5.556, 0.773, 10.834], [2.018, 8.124, 11.375], [7.79, 1.69, 11.787], [0.726, 5.654, 11.805], [3.557, 2.431, 11.804], [4.777, 6.681, 11.917], [5.813, 2.423, 13.175], [3.255, 4.902, 12.246], [6.716, 6.545, 13.504], [8.537, 0.419, 14.123], [2.69, 2.461, 14.291], [-0.94, 7.351, 15.882], [4.929, 2.998, 15.508], [1.025, 3.687, 15.808], [-0.768, 1.992, 16.1], [4.394, -0.326, 14.217], [1.013, 5.764, 14.302], [6.648, 4.762, 15.598], [3.334, 4.724, 16.356], [0.604, 5.481, 17.526], [4.707, 0.924, 16.879], [1.81, -0.046, 16.287], [-0.515, 8.091, 18.451], [5.378, 6.576, 17.829], [2.545, 7.175, 19.025], [5.295, 3.491, 18.358], [1.5, 2.573, 18.064], [-1.059, 1.909, 20.552], [4.112, 1.309, 19.822], [1.235, 0.314, 21.244], [-2.161, 6.632, 21.265], [3.092, 4.666, 20.23], [-0.442, 4.787, 20.03], [3.763, 2.105, 22.273]]}, "structure_relaxed_in_r2scan": {"lattice_angstrom": [[8.015, 0.0, 0.0], [0.0, 8.015, 0.0], [-6.419, -4.206, 35.398]], "species": ["Se", "Se", "Zn", "Li", "Li", "Li", "Li", "Li", "Se", "Li", "Zn", "Se", "Se", "Li", "Li", "Li", "Zn", "Li", "Se", "Se", "Se", "Se", "Zn", "Zn", "Zn", "Zn", "Se", "Se", "Se", "Se", "Zn", "Zn", "Zn", "Zn", "Se", "Se", "Se", "Se", "Zn", "Zn", "Zn", "Zn", "Se", "Se", "Se", "Se", "Zn", "Zn", "Zn", "Zn", "Se", "Se", "Se", "Se", "Zn", "Zn", "Zn", "Zn", "Se", "Se", "Se", "Se", "Zn", "Zn", "Zn", "Zn", "Se", "Se", "Se", "Se", "Li", "Li", "Li", "Li", "Li", "Zn", "Li", "Li", "Se", "Se", "Se", "Se", "Li", "Li", "Zn", "Zn", "Li", "Zn", "Se", "Se", "Li", "Li", "Li", "Li", "Li", "Li", "Li", "Li", "Li", "Li", "Li", "Li", "Li", "Li", "Li", "Li", "Li", "Li", "Li", "Li"], "cartesian_positions_angstrom": [[3.522, -0.379, -15.231], [3.113, 3.727, -14.931], [7.696, 6.113, -14.904], [3.352, 1.44, -13.619], [7.517, 0.855, -12.892], [5.938, 4.506, -11.461], [5.478, 7.672, -11.395], [1.401, 4.711, -10.994], [5.442, 2.076, -12.256], [1.692, 7.61, -11.191], [7.662, 6.202, -12.563], [3.669, 5.938, -11.606], [1.443, 2.147, -11.833], [3.482, 3.598, -12.383], [6.204, 2.073, -9.907], [4.088, 6.008, -9.16], [1.884, 2.06, -9.486], [7.323, 6.224, -9.553], [6.022, 4.158, -8.627], [5.898, 0.023, -8.602], [1.991, 4.183, -8.458], [1.924, 7.913, -8.518], [3.984, 0.061, -7.07], [4.089, 3.996, -7.09], [7.934, 4.052, -7.08], [7.874, 0.039, -7.1], [4.006, 6.031, -5.678], [4.005, 2.031, -5.662], [-0.015, 6.052, -5.662], [-0.019, 2.031, -5.682], [6.011, 2.004, -4.25], [6.011, 6.011, -4.25], [2.004, 2.004, -4.25], [2.004, 6.011, -4.25], [6.011, 4.007, -2.834], [6.011, 8.014, -2.834], [2.004, 4.007, -2.834], [2.004, 8.014, -2.834], [0.0, 8.014, -1.417], [0.0, 4.007, -1.417], [4.007, 8.014, -1.417], [4.007, 4.007, -1.417], [0.0, 2.004, 0.0], [0.0, 6.011, 0.0], [4.007, 2.004, 0.0], [4.007, 6.011, 0.0], [2.004, 6.011, 1.417], [2.004, 2.004, 1.417], [6.011, 6.011, 1.417], [6.011, 2.004, 1.417], [2.004, 8.014, 2.834], [2.004, 4.007, 2.834], [6.011, 8.014, 2.834], [6.011, 4.007, 2.834], [4.007, 4.007, 4.25], [4.007, 8.014, 4.25], [0.0, 4.007, 4.25], [0.0, 0.0, 4.25], [3.979, 6.003, 5.688], [4.005, 2.003, 5.647], [-0.007, 6.008, 5.671], [-0.004, 1.996, 5.659], [1.977, 5.979, 7.134], [5.979, 2.078, 7.068], [5.994, 6.014, 7.096], [2.025, 1.863, 7.066], [6.088, 4.074, 8.606], [1.931, 3.853, 8.51], [6.036, 0.065, 8.524], [2.016, 7.966, 8.601], [0.01, 6.568, 9.37], [7.842, 2.06, 9.1], [4.052, 2.969, 9.452], [4.078, 6.732, 9.59], [6.763, 4.567, 11.26], [1.494, 3.533, 10.962], [5.721, 0.62, 10.987], [1.576, 8.431, 11.165], [7.67, 2.068, 11.734], [1.097, 5.82, 11.67], [3.523, 2.27, 11.85], [5.127, 6.413, 11.978], [5.626, 2.271, 13.454], [3.374, 4.821, 12.465], [5.976, 7.475, 14.129], [8.427, 0.599, 14.115], [2.539, 2.483, 14.374], [-0.798, 7.674, 16.139], [4.767, 3.35, 15.603], [0.919, 4.06, 15.552], [-0.865, 2.347, 15.942], [3.409, -0.12, 13.274], [0.649, 6.023, 14.087], [6.501, 5.125, 15.451], [3.191, 5.338, 16.026], [0.484, 5.701, 17.465], [4.652, 0.819, 15.995], [1.85, 0.047, 16.132], [0.15, 8.525, 18.51], [5.607, 6.985, 18.211], [2.664, 7.077, 18.942], [5.278, 4.026, 17.88], [1.582, 2.874, 17.629], [-1.422, 1.842, 21.498], [3.808, 1.51, 19.209], [2.175, -0.412, 21.694], [-0.703, 7.047, 20.916], [2.69, 4.1, 20.056], [-0.407, 3.986, 19.997], [3.824, 1.888, 21.75]]}}, {"contact_face": "(110)", "contact_strains_percent": [5.2, -0.8], "area_angstrom2": 80.3, "formula": "Li49Se48Zn40", "electron_barrier_eV": -0.14, "hole_barrier_eV": 2.43, "interface_energy_J_per_m2": -3.43, "rough_electron_barriers_at_the_semiconductors_upper_and_lower_faces_from_the_field_in_its_middle_eV": [0.17, -0.44], "depth_of_the_deepest_atom_whose_bonding_differs_from_the_bulks_angstrom": 4.3, "k_mesh": [4, 4, 1], "largest_force_eV_per_angstrom": 0.062, "relaxation_settled": true, "thickest_mixed_layer_angstrom": 7.6, "contact_atoms": 49, "contact_atoms_over_3.6_angstrom_from_the_semiconductors": 0, "structure_from_the_learned_potential": {"lattice_angstrom": [[4.007, 8.015, 0.0], [-8.015, 4.007, 0.0], [-0.028, 2.879, 35.816]], "species": ["Se", "Se", "Zn", "Li", "Li", "Se", "Li", "Li", "Zn", "Li", "Li", "Li", "Li", "Se", "Li", "Li", "Li", "Zn", "Se", "Se", "Li", "Se", "Li", "Li", "Li", "Zn", "Li", "Li", "Zn", "Li", "Se", "Se", "Se", "Se", "Se", "Zn", "Zn", "Zn", "Zn", "Zn", "Se", "Se", "Se", "Se", "Se", "Zn", "Zn", "Zn", "Zn", "Zn", "Se", "Se", "Se", "Se", "Se", "Zn", "Zn", "Zn", "Zn", "Zn", "Se", "Se", "Se", "Se", "Se", "Zn", "Zn", "Zn", "Zn", "Zn", "Se", "Se", "Se", "Se", "Se", "Zn", "Zn", "Zn", "Zn", "Zn", "Se", "Se", "Se", "Se", "Se", "Zn", "Zn", "Zn", "Zn", "Zn", "Se", "Se", "Se", "Se", "Se", "Li", "Zn", "Zn", "Li", "Li", "Li", "Li", "Se", "Se", "Se", "Se", "Li", "Li", "Li", "Zn", "Li", "Li", "Li", "Li", "Li", "Zn", "Zn", "Se", "Se", "Li", "Li", "Li", "Li", "Li", "Li", "Li", "Li", "Li", "Li", "Li", "Li", "Li", "Li", "Li", "Li", "Li", "Li"], "cartesian_positions_angstrom": [[2.943, 7.539, -15.183], [1.657, 3.108, -14.984], [-2.259, 7.928, -15.956], [-2.788, 4.141, -15.951], [-5.526, 8.129, -12.583], [-4.911, 3.528, -14.686], [-3.096, 10.112, -14.259], [-4.162, 6.083, -14.351], [-1.275, 6.173, -14.606], [-0.199, 3.906, -13.352], [-0.044, 1.466, -14.204], [2.492, 7.528, -12.669], [-0.343, 9.188, -13.694], [4.261, 5.883, -11.679], [-2.51, 7.622, -12.577], [-3.042, 4.195, -12.869], [-5.929, 4.143, -12.342], [-0.046, 6.308, -12.537], [-4.266, 6.078, -11.635], [-0.2, 1.812, -11.748], [1.747, 5.902, -10.196], [-3.961, 2.226, -11.375], [3.962, 7.89, -10.144], [0.043, 8.003, -10.401], [-4.031, 4.277, -9.963], [-1.92, 2.082, -9.949], [-6.314, 6.147, -10.035], [-4.032, 7.946, -10.012], [-1.918, 10.01, -9.875], [-1.762, 5.92, -10.285], [1.982, 7.992, -8.641], [2.0, 4.063, -8.574], [-1.953, 4.073, -8.578], [-1.948, 7.929, -8.631], [-6.074, 4.039, -8.552], [3.946, 8.02, -7.026], [-4.077, 8.016, -7.079], [0.054, 4.023, -7.086], [0.013, 8.012, -7.068], [-3.933, 3.992, -7.061], [-0.001, 10.011, -5.701], [-4.0, 6.004, -5.71], [-4.0, 10.008, -5.694], [-0.008, 2.022, -5.698], [0.0, 6.023, -5.695], [2.004, 6.011, -4.25], [-2.004, 2.004, -4.25], [-2.004, 6.011, -4.25], [-2.004, 10.018, -4.25], [-6.011, 6.011, -4.25], [2.004, 8.014, -2.834], [-2.004, 4.007, -2.834], [-2.004, 8.014, -2.834], [-6.011, 4.007, -2.834], [-6.011, 8.014, -2.834], [-4.007, 8.014, -1.417], [0.0, 0.0, -1.417], [0.0, 4.007, -1.417], [0.0, 8.014, -1.417], [-4.007, 4.007, -1.417], [-4.007, 10.018, 0.0], [0.0, 2.004, 0.0], [0.0, 6.011, 0.0], [0.0, 10.018, 0.0], [-4.007, 6.011, 0.0], [-2.004, 6.011, 1.417], [-2.004, 10.018, 1.417], [-6.011, 6.011, 1.417], [2.004, 6.011, 1.417], [-2.004, 2.004, 1.417], [-2.004, 8.014, 2.834], [-6.011, 4.007, 2.834], [-6.011, 8.014, 2.834], [2.004, 8.014, 2.834], [-2.004, 4.007, 2.834], [0.0, 4.007, 4.25], [0.0, 8.014, 4.25], [-4.007, 4.007, 4.25], [-4.007, 8.014, 4.25], [0.0, 0.0, 4.25], [-0.006, 6.011, 5.719], [-0.006, 10.008, 5.692], [-4.072, 6.019, 5.697], [-3.97, 10.004, 5.664], [0.015, 2.021, 5.689], [-2.077, 6.058, 7.03], [-1.988, 10.039, 7.105], [-2.0, 1.977, 7.03], [2.069, 5.971, 7.033], [-6.045, 6.014, 7.157], [-6.111, 3.996, 8.573], [-1.987, 4.058, 8.552], [-2.007, 8.001, 8.612], [1.946, 4.047, 8.65], [2.088, 7.978, 8.516], [-0.053, 5.587, 9.107], [-4.086, 4.0, 9.775], [-4.016, 7.699, 9.932], [0.132, 8.261, 9.801], [-3.999, 10.739, 9.451], [-1.454, 1.996, 9.841], [1.767, 4.593, 11.263], [-4.418, 5.873, 11.55], [-3.502, 2.16, 11.418], [-0.142, 6.24, 11.561], [-3.89, 9.744, 11.762], [-2.136, 4.775, 11.488], [1.916, 7.586, 12.063], [-1.6, 8.46, 11.57], [1.903, 3.899, 15.16], [-5.7, 3.458, 12.237], [-4.087, 7.657, 13.305], [-4.243, 10.266, 14.351], [-3.222, 2.322, 13.892], [0.247, 5.858, 13.956], [-0.398, 4.053, 16.078], [-6.779, 6.403, 17.01], [1.923, 8.141, 14.538], [-1.506, 11.043, 14.83], [-4.897, 5.465, 15.0], [-3.818, 3.4, 16.778], [-0.003, 1.698, 14.613], [-6.601, 10.332, 16.34], [-1.069, 8.6, 15.455], [2.251, 9.191, 16.802], [-4.173, 7.935, 16.835], [-2.018, 5.958, 16.789], [0.06, 6.553, 18.954], [-2.736, 11.423, 17.034], [0.504, 10.642, 19.768], [4.103, 9.013, 18.985], [-4.713, 10.257, 18.948], [-1.349, 8.916, 18.381], [1.348, 8.473, 20.862], [-5.026, 5.157, 18.887], [-1.227, 3.679, 18.486], [-6.289, 7.719, 19.426]]}, "structure_relaxed_in_r2scan": {"lattice_angstrom": [[4.007, 8.015, 0.0], [-8.015, 4.007, 0.0], [0.044, 2.887, 35.738]], "species": ["Se", "Se", "Zn", "Li", "Li", "Se", "Li", "Li", "Zn", "Li", "Li", "Li", "Li", "Se", "Li", "Li", "Li", "Zn", "Se", "Se", "Li", "Se", "Li", "Li", "Li", "Zn", "Li", "Li", "Zn", "Li", "Se", "Se", "Se", "Se", "Se", "Zn", "Zn", "Zn", "Zn", "Zn", "Se", "Se", "Se", "Se", "Se", "Zn", "Zn", "Zn", "Zn", "Zn", "Se", "Se", "Se", "Se", "Se", "Zn", "Zn", "Zn", "Zn", "Zn", "Se", "Se", "Se", "Se", "Se", "Zn", "Zn", "Zn", "Zn", "Zn", "Se", "Se", "Se", "Se", "Se", "Zn", "Zn", "Zn", "Zn", "Zn", "Se", "Se", "Se", "Se", "Se", "Zn", "Zn", "Zn", "Zn", "Zn", "Se", "Se", "Se", "Se", "Se", "Li", "Zn", "Zn", "Li", "Li", "Li", "Li", "Se", "Se", "Se", "Se", "Li", "Li", "Li", "Zn", "Li", "Li", "Li", "Li", "Li", "Zn", "Zn", "Se", "Se", "Li", "Li", "Li", "Li", "Li", "Li", "Li", "Li", "Li", "Li", "Li", "Li", "Li", "Li", "Li", "Li", "Li", "Li"], "cartesian_positions_angstrom": [[3.004, 7.601, -15.169], [1.604, 3.05, -14.955], [-2.317, 7.889, -15.657], [-2.896, 4.033, -16.022], [-5.3, 8.105, -12.775], [-4.871, 3.424, -14.617], [-3.066, 10.159, -14.223], [-4.19, 5.975, -14.424], [-1.263, 5.955, -14.558], [-0.011, 3.917, -13.008], [-0.355, 1.683, -14.251], [2.485, 7.48, -12.689], [-0.31, 9.05, -13.657], [4.307, 5.883, -11.632], [-2.471, 7.507, -12.658], [-2.975, 4.181, -12.862], [-5.971, 4.24, -12.431], [-0.024, 6.337, -12.499], [-4.285, 6.069, -11.632], [-0.236, 1.735, -11.687], [1.703, 5.82, -10.341], [-3.941, 2.253, -11.307], [3.949, 7.836, -10.136], [0.019, 7.991, -10.478], [-4.037, 4.308, -9.954], [-1.932, 2.07, -9.913], [-6.341, 6.18, -10.076], [-4.021, 7.944, -10.059], [-1.908, 10.013, -9.87], [-1.744, 5.877, -10.392], [1.98, 7.969, -8.596], [2.009, 4.08, -8.55], [-1.958, 4.081, -8.538], [-1.966, 7.93, -8.583], [-6.068, 4.048, -8.502], [3.93, 8.023, -7.033], [-4.049, 8.03, -7.105], [0.062, 4.036, -7.106], [0.008, 8.012, -7.083], [-3.945, 4.0, -7.056], [-0.001, 10.01, -5.679], [-4.004, 6.02, -5.682], [-4.005, 10.016, -5.665], [-0.006, 2.03, -5.676], [0.002, 6.022, -5.668], [2.004, 6.011, -4.25], [-2.004, 2.004, -4.25], [-2.004, 6.011, -4.25], [-2.004, 10.018, -4.25], [-6.011, 6.011, -4.25], [2.004, 8.014, -2.834], [-2.004, 4.007, -2.834], [-2.004, 8.014, -2.834], [-6.011, 4.007, -2.834], [-6.011, 8.014, -2.834], [-4.007, 8.014, -1.417], [0.0, 0.0, -1.417], [0.0, 4.007, -1.417], [0.0, 8.014, -1.417], [-4.007, 4.007, -1.417], [-4.007, 10.018, 0.0], [0.0, 2.004, 0.0], [0.0, 6.011, 0.0], [0.0, 10.018, 0.0], [-4.007, 6.011, 0.0], [-2.004, 6.011, 1.417], [-2.004, 10.018, 1.417], [-6.011, 6.011, 1.417], [2.004, 6.011, 1.417], [-2.004, 2.004, 1.417], [-2.004, 8.014, 2.834], [-6.011, 4.007, 2.834], [-6.011, 8.014, 2.834], [2.004, 8.014, 2.834], [-2.004, 4.007, 2.834], [0.0, 4.007, 4.25], [0.0, 8.014, 4.25], [-4.007, 4.007, 4.25], [-4.007, 8.014, 4.25], [0.0, 0.0, 4.25], [0.01, 6.018, 5.676], [-0.007, 10.006, 5.65], [-4.067, 6.019, 5.649], [-3.979, 10.02, 5.646], [0.035, 2.011, 5.66], [-2.069, 6.092, 7.011], [-1.983, 10.025, 7.109], [-1.994, 1.961, 7.015], [2.06, 5.99, 7.074], [-6.024, 6.039, 7.18], [-6.016, 3.997, 8.529], [-2.016, 4.04, 8.407], [-2.047, 8.007, 8.536], [1.978, 4.053, 8.602], [2.087, 8.015, 8.518], [-0.076, 5.296, 9.301], [-3.994, 4.063, 9.84], [-4.011, 7.834, 9.99], [0.05, 8.245, 9.821], [-3.941, 10.904, 9.534], [-1.503, 2.098, 9.878], [1.752, 4.567, 11.975], [-4.435, 5.906, 11.483], [-3.455, 2.203, 11.46], [-0.177, 6.281, 11.548], [-3.795, 9.726, 11.762], [-2.196, 4.986, 12.298], [1.887, 7.58, 12.083], [-1.397, 8.559, 12.071], [1.665, 3.832, 14.892], [-5.591, 3.468, 12.337], [-4.055, 7.53, 13.41], [-4.382, 10.146, 14.413], [-3.019, 2.436, 13.985], [0.179, 5.97, 13.977], [-0.743, 3.85, 15.648], [-6.964, 6.41, 16.888], [1.828, 8.042, 14.537], [-1.466, 10.907, 14.862], [-5.068, 5.353, 15.178], [-3.641, 3.409, 16.654], [-0.089, 1.5, 14.499], [-6.654, 10.113, 16.425], [-0.614, 8.572, 15.571], [2.337, 9.06, 16.771], [-4.422, 7.821, 16.737], [-2.006, 5.995, 16.618], [0.094, 6.951, 19.09], [-2.699, 11.472, 17.04], [0.557, 10.457, 19.558], [4.074, 8.978, 18.962], [-4.686, 10.241, 18.949], [-1.677, 9.004, 18.291], [1.522, 8.486, 21.015], [-5.06, 5.061, 18.862], [-1.083, 3.693, 18.341], [-6.319, 7.6, 19.488]]}}], "notes_on_the_results": {"notes": ["in cells 1, 2, 3 and 4 the two interfaces together are rich in the semiconductor's anions, as the search could choose among a face's endings and add atoms; a real contact with fewer to draw on could have another barrier", "in cells 1, 2, 3 and 4 none of the contact's atoms is clear of the semiconductor's, so the Fermi level is the reacted layer's, which needn't be a metal", "at electron barriers under 0.22 eV the Fermi level is inside r²SCAN's own conduction band, whose electrons may hold the barrier up", "in all of its cells the two crystals have mixed, so the interface isn't abrupt: the barrier there is that of the mixed layer found, and not of the contact's own crystal and face, and the interface energy includes the heat of that reaction, as far as this thin cell and short search let it go", "the search could add or remove atoms at the chemical potentials given, as if from a reservoir, and the interface energy includes what that gained; had the two crystals been their only source, with pure elements left over, the same cells would give −3.01 J/m², or less if those elements reacted in turn", "in cells 1, 2, 3 and 4 the thin contact has sheared, changed its structure or lost its order, as most atoms in its middle have left its crystal's sites, and the interface energy includes what that gained", "the calculated gap is 0.2 to 0.4 eV narrower than the measured one"]}, "run_times": ["structure search with the learned potential PET-MAD, 4 runs (84 to 139 atoms): 406 to 787 s each on 16 vCPUs (AMD EPYC, Intel Xeon).", "r²SCAN relaxation in our DFT code, 4 runs (84 to 139 atoms): 122 to 694 s each on 16 vCPUs (AMD EPYC, Intel Xeon).", "r²SCAN single point in our DFT code (139 atoms): 832 s on 16 vCPUs (AMD EPYC).", "r²SCAN single point in our DFT code, 3 runs (84 to 137 atoms): 81 to 179 s each on 16 vCPUs (AMD EPYC)."]}